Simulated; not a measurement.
{"material": "amorphous SiO₂/largely crystalline HfO₂ with an oxide layer of 75% Pb and 25% Ce", "family": "dipole layers between amorphous silica and largely crystalline hafnia", "design": {"dopant": "Pb", "codopant": "Ce", "share": 25}, "added_cations_1e14_per_cm2": {"Ce": 1.81, "Pb": 5.44}, "method": "Learned potentials made this structure. NEP89 quenched the two films, and PET-MAD relaxed them, and then, with every mass set to 25 u, melted the middle of the stack at 5000 K, held it at 3200 K for 4.5 ps, cooled it to 1400 K in 9 ps and then to 100 K, and relaxed it. r²SCAN at 500 eV (PAW, Γ point, dipole correction) then relaxed it for up to 12 steps, towards 0.12 eV/Å. Atoms tagged 0 stayed where the potentials put them, and those tagged 2 moved as one body. The undoped stacks' and crystalline oxides' values were calculated beforehand in the DFT code, with the same PAW files. A threshold shift is the vacuum step of a blank, which is the same stack with a layer of HfO₂, less this stack's.", "check_against_measurements": "This method missed its check: for six elements, differences between mean shifts were 0.32 V off, where 0.25 was allowed and predicting no change gives 0.44. That supports a large change's direction, and not its size. The other quantities are unchecked. No measured shift was compared for Ce. No measured shift was compared for Pb.", "limits": "There is no silicon channel, gate metal or fixed charge, and the layer was put at the interface by hand. The potentials have no explicit long-range electrostatics. PET-MAD's energies favour large dipoles more than r²SCAN's do, so it probably exaggerates differences between layers. The slab's free faces can set its gap. The melt's height is fixed by an assumed volume for each oxide, which the added thickness mostly repeats.", "note": "This is one small glass. Its step scatters from glass to glass by 0.6 to 1.2 V, depending on the layer, so only the mean of many is a prediction. A state's shares are as the DFT code divides it among the atoms, and another division would give other shares.", "zero_of_the_shifts": "The blank only adds HfO₂ to HfO₂, which should shift nothing, yet its vacuum step lies 0.26 ± 0.05 V from that of the stack with no layer, for an unknown cause. So the zero of these shifts is unsure by about that much, and those from the blank were mostly more negative than the measured ones.", "threshold_shift_of_all_cells_V": {"mean": -0.707, "standard_error": 0.065, "cells": 122, "mean_from_the_stack_with_no_layer": -0.448}, "r2SCAN": {"vacuum_step_hafnia_less_silica_eV": -1.338, "slab_gap_eV": 1.734, "highest_filled_state_shares": {"O": 0.74, "Si": 0.02, "Hf": 0.01, "Ce": 0.01, "Pb": 0.21}, "lowest_empty_state_shares": {"O": 0.04, "Si": 0.0, "Hf": 0.0, "Ce": 0.96, "Pb": 0.0}, "threshold_shift_V": -0.606, "largest_force_left_eV_per_angstrom": 0.091, "dopants": {"Ce": {"effective_coordination_number": 6.53, "oxygen_bond_angstrom": 2.318, "share_of_its_oxygens_on_Si": 0.5, "share_of_its_oxygens_on_Hf": 0.5}, "Pb": {"effective_coordination_number": 3.13, "oxygen_bond_angstrom": 2.322, "share_of_its_oxygens_on_Si": 0.57, "share_of_its_oxygens_on_Hf": 0.57}}, "Si_O_Si_bridges": 40, "oxygens_on_one_Si": 16, "O_O_bonds": 0}, "structure_from_the_learned_potentials": {"cell_angstrom": [10.5, 10.5, 30.0], "elements": "O O O O O Si Si O Si Si Si Si O O O O O O Si O O O Si O Si Si O Si Si O O O O O O Si O O O O Si O O O O Si Si Si O O O Si Si Si O O O O O O O Si O O O Si O O Si Si O O Hf Hf O Hf Hf O Hf O O O O O Hf O O O O Hf O O Hf Hf Hf Hf Hf O Hf O O Hf Hf O O O O O O O O Hf O O Hf O Hf O O O O O Hf O O Hf O O O O O Hf O O O O Hf O Hf O O O Hf O Ce Ce Pb O O O Pb Pb O O O Pb O O O O Pb Pb", "tags": "111000101010110100111100010011000101110011101011010100111101110001110000212121122211121111122121111122212111222222222221211111122122211121121222111111111111111111", "positions_angstrom": [[7.562, 0.858, 10.112], [1.508, 7.882, 10.109], [2.14, 7.825, 13.25], [3.056, 2.138, 5.527], [9.836, 2.84, 7.82], [6.588, 8.017, 8.777], [8.597, 6.478, 15.639], [6.633, 6.939, 7.573], [2.738, 8.995, 10.244], [5.746, 5.693, 7.085], [10.291, 4.512, 17.168], [9.728, 3.36, 6.266], [9.476, 9.692, 10.668], [7.741, 1.663, 18.471], [7.892, 8.933, 8.622], [2.219, 0.479, 17.045], [4.562, 0.267, 6.695], [6.863, 2.815, 7.76], [5.425, 7.827, 11.564], [9.865, 3.533, 10.468], [9.067, 1.543, 20.694], [6.45, 7.47, 10.297], [1.737, 2.535, 6.361], [1.404, 1.349, 7.437], [3.181, 6.99, 6.94], [1.908, 6.446, 9.494], [0.522, 5.616, 8.769], [4.098, 9.515, 7.561], [9.67, 10.339, 12.146], [2.307, 9.934, 11.522], [2.936, 9.624, 8.713], [5.341, 8.984, 8.45], [10.031, 4.957, 6.391], [10.06, 1.418, 12.155], [1.696, 6.51, 6.539], [0.284, 2.413, 11.088], [4.049, 8.242, 10.824], [9.456, 5.973, 17.009], [3.284, 7.019, 8.575], [5.412, 4.876, 8.446], [6.702, 10.34, 13.115], [0.745, 1.481, 9.854], [5.355, 6.597, 12.579], [1.871, 3.975, 7.13], [3.83, 0.383, 19.673], [6.883, 3.196, 6.165], [1.662, 4.699, 11.925], [7.693, 2.983, 17.538], [3.531, 8.483, 6.438], [2.648, 4.978, 13.185], [0.426, 2.668, 5.405], [1.89, 9.4, 13.041], [5.512, 3.273, 8.56], [0.095, 1.511, 8.393], [0.298, 5.418, 12.344], [7.445, 3.324, 11.674], [2.389, 5.351, 10.581], [0.255, 9.614, 13.091], [6.562, 4.777, 6.036], [6.19, 1.199, 12.335], [8.292, 10.184, 12.928], [8.535, 10.208, 9.435], [9.449, 0.382, 8.295], [4.343, 6.039, 6.36], [8.344, 2.953, 5.558], [6.786, 2.014, 11.017], [5.592, 2.613, 10.033], [5.956, 9.103, 12.415], [0.892, 5.282, 7.231], [4.426, 1.811, 6.318], [4.299, 2.592, 7.741], [5.72, 2.302, 5.47], [7.354, 1.785, 24.165], [0.292, 2.978, 20.409], [2.101, 0.641, 24.584], [9.104, 0.312, 19.051], [3.853, 1.791, 24.164], [5.254, 7.39, 19.847], [6.122, 5.592, 19.336], [2.098, 5.895, 24.592], [0.35, 3.044, 22.586], [9.101, 8.334, 24.534], [5.697, 4.415, 20.876], [0.234, 7.018, 19.048], [3.914, 2.293, 20.548], [5.606, 0.641, 24.587], [9.115, 3.392, 16.822], [0.279, 9.505, 18.926], [5.063, 10.417, 16.991], [7.464, 2.806, 20.525], [3.012, 8.748, 18.476], [0.348, 5.57, 22.777], [3.848, 7.045, 24.162], [1.892, 0.322, 19.026], [9.101, 9.702, 23.055], [5.188, 6.013, 15.708], [7.172, 8.381, 20.356], [2.015, 9.271, 20.877], [10.068, 8.176, 17.4], [9.072, 9.27, 20.805], [9.098, 5.893, 24.595], [0.35, 1.788, 24.165], [5.602, 9.706, 23.059], [9.126, 4.101, 20.99], [5.6, 5.897, 24.591], [1.985, 4.226, 20.899], [0.225, 1.554, 18.764], [5.187, 4.346, 14.51], [7.353, 0.32, 22.767], [5.6, 3.083, 24.539], [9.102, 3.079, 24.547], [2.1, 9.708, 23.056], [2.098, 8.336, 24.528], [0.35, 8.296, 22.575], [7.351, 7.042, 24.164], [0.35, 0.323, 22.769], [9.1, 4.452, 23.072], [7.36, 3.042, 22.586], [5.597, 8.337, 24.534], [5.199, 5.44, 17.562], [3.852, 8.297, 22.576], [1.906, 1.62, 20.642], [0.308, 8.233, 20.507], [5.806, 1.793, 20.682], [7.746, 6.626, 19.75], [6.799, 9.543, 16.517], [7.266, 5.642, 15.41], [7.356, 8.292, 22.578], [3.85, 5.569, 22.779], [6.572, 10.428, 14.718], [3.854, 0.323, 22.772], [5.601, 4.457, 23.069], [2.103, 3.082, 24.539], [5.617, 8.018, 16.093], [0.961, 4.591, 16.08], [7.368, 4.03, 18.742], [0.349, 7.044, 24.161], [6.585, 2.742, 16.426], [3.983, 8.929, 20.266], [9.1, 0.636, 24.585], [3.691, 3.112, 18.758], [7.353, 5.569, 22.778], [2.098, 4.455, 23.068], [3.853, 3.045, 22.582], [3.361, 8.977, 16.34], [1.34, 6.292, 14.513], [8.813, 5.22, 11.15], [0.385, 4.217, 18.649], [3.315, 6.744, 15.663], [8.32, 7.977, 16.208], [0.512, 0.72, 15.565], [2.507, 5.152, 18.902], [2.472, 10.169, 14.359], [9.341, 10.175, 16.971], [9.62, 6.459, 14.433], [7.272, 3.473, 14.361], [1.6, 3.08, 11.773], [5.7, 9.614, 21.008], [1.021, 8.195, 16.176], [7.514, 9.366, 18.625], [4.282, 2.136, 16.693], [4.715, 4.518, 12.3]]}, "structure_after_r2SCAN": {"cell_angstrom": [10.5, 10.5, 30.0], "elements": "O O O O O Si Si O Si Si Si Si O O O O O O Si O O O Si O Si Si O Si Si O O O O O O Si O O O O Si O O O O Si Si Si O O O Si Si Si O O O O O O O Si O O O Si O O Si Si O O Hf Hf O Hf Hf O Hf O O O O O Hf O O O O Hf O O Hf Hf Hf Hf Hf O Hf O O Hf Hf O O O O O O O O Hf O O Hf O Hf O O O O O Hf O O Hf O O O O O Hf O O O O Hf O Hf O O O Hf O Ce Ce Pb O O O Pb Pb O O O Pb O O O O Pb Pb", "tags": "111000101010110100111100010011000101110011101011010100111101110001110000212121122211121111122121111122212111222222222221211111122122211121121222111111111111111111", "positions_angstrom": [[7.534, 0.871, 10.069], [1.487, 7.889, 10.085], [2.063, 7.892, 13.112], [3.056, 2.138, 5.527], [9.836, 2.84, 7.82], [6.588, 8.017, 8.777], [8.378, 6.591, 15.364], [6.633, 6.939, 7.573], [2.709, 9.01, 10.222], [5.746, 5.693, 7.085], [10.042, 4.585, 16.888], [9.728, 3.36, 6.266], [9.435, 9.72, 10.679], [7.489, 1.753, 18.212], [7.892, 8.933, 8.622], [1.957, 0.578, 16.815], [4.562, 0.267, 6.695], [6.863, 2.815, 7.76], [5.403, 7.898, 11.554], [9.898, 3.584, 10.401], [8.797, 1.658, 20.452], [6.415, 7.466, 10.297], [1.737, 2.535, 6.361], [1.404, 1.349, 7.437], [3.181, 6.99, 6.94], [1.9, 6.458, 9.473], [0.522, 5.616, 8.769], [4.098, 9.515, 7.561], [9.618, 10.411, 12.134], [2.255, 10.006, 11.434], [2.936, 9.624, 8.713], [5.341, 8.984, 8.45], [10.031, 4.957, 6.391], [9.986, 1.494, 12.112], [1.696, 6.51, 6.539], [0.27, 2.45, 11.053], [4.014, 8.269, 10.822], [9.269, 6.069, 16.713], [3.284, 7.019, 8.575], [5.412, 4.876, 8.446], [6.662, 10.449, 13.047], [0.739, 1.481, 9.853], [5.295, 6.727, 12.643], [1.871, 3.975, 7.13], [3.561, 0.501, 19.433], [6.883, 3.196, 6.165], [1.64, 4.715, 11.884], [7.426, 3.077, 17.297], [3.531, 8.483, 6.438], [2.606, 5.048, 13.133], [0.426, 2.668, 5.405], [1.854, 9.472, 12.944], [5.512, 3.273, 8.56], [0.095, 1.511, 8.393], [0.271, 5.454, 12.25], [7.455, 3.404, 11.499], [2.384, 5.352, 10.545], [0.228, 9.717, 13.07], [6.562, 4.777, 6.036], [6.182, 1.315, 12.283], [8.259, 10.275, 12.948], [8.521, 10.219, 9.423], [9.449, 0.382, 8.295], [4.343, 6.039, 6.36], [8.344, 2.953, 5.558], [6.781, 2.061, 10.943], [5.535, 2.596, 10.012], [5.96, 9.218, 12.3], [0.892, 5.282, 7.231], [4.426, 1.811, 6.318], [4.299, 2.592, 7.741], [5.72, 2.302, 5.47], [7.081, 1.902, 23.894], [0.033, 3.096, 20.142], [1.828, 0.759, 24.314], [8.842, 0.415, 18.837], [3.581, 1.909, 23.894], [4.985, 7.502, 19.571], [5.852, 5.711, 19.053], [1.825, 6.012, 24.322], [0.078, 3.162, 22.315], [8.828, 8.452, 24.263], [5.414, 4.557, 20.601], [0.017, 7.102, 18.79], [3.638, 2.417, 20.275], [5.333, 0.759, 24.317], [8.843, 3.486, 16.561], [0.006, 9.594, 18.682], [4.816, 10.494, 16.795], [7.192, 2.921, 20.264], [2.725, 8.869, 18.239], [0.076, 5.688, 22.507], [3.576, 7.162, 23.891], [1.632, 0.413, 18.784], [8.829, 9.82, 22.785], [4.964, 6.113, 15.413], [6.907, 8.471, 20.116], [1.744, 9.375, 20.621], [9.842, 8.264, 17.153], [8.807, 9.371, 20.557], [8.826, 6.01, 24.324], [0.078, 1.905, 23.894], [5.33, 9.824, 22.789], [8.861, 4.223, 20.714], [5.328, 6.015, 24.321], [1.722, 4.349, 20.62], [-0.044, 1.646, 18.51], [5.027, 4.378, 14.299], [7.081, 0.437, 22.496], [5.328, 3.201, 24.269], [8.829, 3.197, 24.277], [1.828, 9.826, 22.785], [1.825, 8.454, 24.257], [0.077, 8.414, 22.304], [7.079, 7.16, 23.894], [0.077, 0.441, 22.499], [8.828, 4.57, 22.802], [7.088, 3.16, 22.315], [5.324, 8.455, 24.263], [4.973, 5.545, 17.264], [3.579, 8.414, 22.305], [1.633, 1.738, 20.39], [0.048, 8.32, 20.245], [5.535, 1.926, 20.429], [7.48, 6.737, 19.455], [6.567, 9.613, 16.356], [7.054, 5.737, 15.188], [7.083, 8.409, 22.307], [3.577, 5.687, 22.508], [6.429, 10.579, 14.621], [3.582, 0.44, 22.501], [5.328, 4.575, 22.799], [1.83, 3.2, 24.269], [5.382, 8.117, 15.837], [0.719, 4.618, 15.804], [7.094, 4.134, 18.478], [0.076, 7.162, 23.891], [6.319, 2.839, 16.189], [3.723, 9.041, 20.016], [8.827, 0.754, 24.315], [3.404, 3.208, 18.467], [7.08, 5.686, 22.508], [1.825, 4.573, 22.798], [3.58, 3.162, 22.312], [3.16, 9.072, 16.105], [1.138, 6.385, 14.338], [8.809, 5.277, 11.021], [0.132, 4.308, 18.367], [3.075, 6.811, 15.509], [8.092, 8.071, 15.98], [0.18, 0.849, 15.444], [2.254, 5.269, 18.602], [2.518, 10.236, 14.208], [9.094, 10.276, 16.737], [9.383, 6.581, 14.145], [7.125, 3.548, 14.186], [1.581, 3.099, 11.762], [5.442, 9.721, 20.739], [0.776, 8.305, 15.922], [7.272, 9.468, 18.396], [4.017, 2.213, 16.397], [4.654, 4.661, 12.126]]}, "run_times": ["melt and quench of 2 cells with the learned potential PET-MAD, 64 runs (162 atoms): 2,190 to 7,304 s each on 4 vCPUs (AMD EPYC, Intel Xeon).", "r²SCAN relaxation, 128 runs (162 atoms): 320 to 14,587 s each on 16 vCPUs (AMD EPYC, Intel Xeon).", "HSE06 single point, 3 runs (162 atoms): 591 to 923 s each on 16 vCPUs (AMD EPYC)."]}